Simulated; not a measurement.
{"formula": "PmPdSbO6", "space_group": "P-31c", "property": "effective masses", "method": {"name": "r²SCAN without spin–orbit coupling or phonons, as the bare bands' conductivity masses, averaged over each edge's carriers at 300 K", "program": "Our DFT code and BoltzTraP2 26.3.1"}, "notes": ["A carrier's mass is the harmonic mean over directions.", "The distance to the next band is the least at one k-point, among the states within 0.1 eV of the edge.", "Real 4f levels, which are left out, can lie within the gap, and then take the place of a band edge.", "Coordinates of k are in the reciprocal axes of the conventional cell.", "The remaining notes are on the crystal's structure and ground state.", "Pm is calculated as trivalent, with its 4f electrons held in the core, so their moment and levels are left out. Its PAW file is pslibrary's, regenerated with an added f projector that was set by agreement with VASP.", "The gap in r²SCAN is usually too narrow, but the 4f levels that are left out, above all Pr's and Tb's, can really lie inside a wide gap, and make the real one narrower still.", "The ground state's values with spin–orbit coupling are our DFT code's without it, plus the changes that VASP finds in r²SCAN, since our DFT code can't add it with our PAW files that hold 4f electrons in the core."], "caution": "Some of these results are doubtful; see the notes after them.", "structure": {"cell": {"a": 5.213, "c": 10.138}, "sites": [["Pm", "2b", 0, 0, 0], ["Pd", "2c", "1/3", "2/3", 0.25], ["Sb", "2d", "2/3", "1/3", 0.25], ["O", "12i", 0.0012, 0.3637, 0.6418]], "relaxed_in": "r²SCAN", "starting_structure": "a calculated one from the Alexandria database"}, "values": {"electron_mass_mₑ": 3.0, "electron_masses_by_direction_mₑ": {"in the ab plane": 2.7, "along c": 3.6}, "electron_density_of_states_mass_mₑ": 8.4, "effective_density_of_conduction_states_at_300_K_per_cm3": 6.1e+20, "conduction_bottom_at": "near k = (0.24, 0.24, 0.38)", "distance_to_the_next_conduction_band_eV": 0.01, "hole_mass_mₑ": 4.9, "hole_masses_by_direction_mₑ": {"in the ab plane": 6.0, "along c": 3.5}, "hole_density_of_states_mass_mₑ": 15, "effective_density_of_valence_states_at_300_K_per_cm3": 1.4e+21, "valence_top_at": "near k = (0.52, −0.04, 0.34)", "distance_to_the_next_valence_band_eV": 0.0}, "ground_state": {"method": "r²SCAN", "program": "our DFT code", "energy_above_hull_meV_per_atom": 0, "magnetic_order_without_4f_moments": "none"}, "notes_on_the_results": {"notes": ["HSE06 puts the valence top near k = (0.58, −0.17, 0.33), so the holes' masses may differ from these."], "on_the_method": {"known_error": "We have no test on bands as narrow as its holes', whose masses depend strongly on the functional, and whose real carriers often hop as small polarons."}}, "run_times": {"this_property": ["Our DFT code, r²SCAN single point with band energies, 2 runs (18 atoms, 48 k-points): 15 s (bands at 2 k-points) and 20 s (bands at 35 k-points) on 4 vCPUs (Intel Xeon).", "Our DFT code, r²SCAN single point with band energies, 4 runs (18 atoms, 48 k-points): from 17 s (bands at 206 k-points) to 39 s (bands at 257 k-points) on 16 vCPUs (Intel Xeon), summing to 1.9 min.", "BoltzTraP2, band interpolation and Boltzmann transport (18 atoms, 8 bands, 466 irreducible k-points): 7 s on 4 vCPUs (Intel Xeon).", "Together these used 33 vCPU-minutes."]}}